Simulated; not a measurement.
{"formula": "Ag2Al3", "space_group": "R-3m", "property": "Bader charges", "method": {"name": "r²SCAN, with Bader's analysis of the density", "program": "our DFT code", "known_error": "In our tests on over 100 crystals, our DFT code's and VASP's mean charges of an element differed by 0.01 e in the median, and by about 0.3 e at most, in perchlorates, where our DFT code's match a calculation with all the electrons."}, "notes": ["Sites are numbered by element in the order of the structure's list, and are given only where an element's atoms differ by 0.05 e or more.", "A Bader charge is not an oxidation state: in a salt it's usually smaller, and in an alloy it also counts how the atoms share the space.", "Our own script averages the atoms' charges, and gives any maximum of the density on a bond between two like atoms of a non-metal or metalloid to those atoms.", "Electrons between the atoms, as in an electride, count as an atom's unless the density has a maximum there."], "structure": {"cell": {"a": 2.94, "c": 32.863}, "sites": [["Ag", "6c", 0, 0, 0.4003], ["Al", "3a", 0, 0, 0], ["Al", "6c", 0, 0, 0.1999]], "relaxed_in": "r²SCAN", "starting_structure": "a calculated one from the Alexandria database"}, "values": {"mean_charges_e": {"Ag": -0.8, "Al": 0.54}, "charges_of_unlike_sites_e": {"Al1": 0.78, "Al2": 0.41}, "mean_basin_volumes_Å3": {"Ag": 20.2, "Al": 13.9}}, "ground_state": {"method": "r²SCAN", "program": "our DFT code", "energy_above_hull_meV_per_atom": 16, "magnetic_order": "none"}, "run_times": {"this_property": ["Our DFT code, r²SCAN single point with Bader charges (5 atoms, 1,323 k-points): 12 s on 4 vCPUs (AMD EPYC)."]}}